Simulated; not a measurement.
{"formula": "Bi2SiO5", "space_group": "Cmc2_1", "property": "spin–orbit splittings at the band edges", "method": {"name": "r²SCAN with spin–orbit coupling", "program": "dft", "known_error": "In our tests on 11 semiconductors with no atom heavier than tellurium, r²SCAN's split-off energies were typically 5% under the measured ones (in Carrier and Wei, arXiv:cond-mat/0403409), while its gaps are usually too narrow, and its spin splittings have had only one test against measurement (Sakano et al., arXiv:1205.3005)."}, "notes": ["The bands, and so the gap, were made self-consistent with spin–orbit coupling, with no atom moved.", "Coordinates of k are in the reciprocal axes of the conventional cell.", "The remaining notes are on the crystal's structure and ground state.", "With spin–orbit coupling a gap in r²SCAN is usually too narrow, so it needn't be nearer the real one than the gap without."], "structure": {"cell": {"a": 15.232, "b": 5.491, "c": 5.341}, "sites": [["Bi", "8b", 0.1654, 0.2186, 0], ["Si", "4a", 0, 0.3224, 0.4383], ["O", "4a", 0, 0.4777, 0.7037], ["O", "8b", 0.0909, 0.1742, 0.418], ["O", "8b", 0.2512, 0.4865, 0.2249]], "relaxed_in": "r²SCAN", "starting_structure": "a calculated one from the Materials Project"}, "values": {"r²SCAN_gap_without_the_coupling_eV": 3.31, "r²SCAN_gap_with_the_coupling_eV": 2.96, "valence_top_at": "near k = (0.01, 0, 0)", "conduction_bottom_at": "near k = (0.74, 0, 0)", "valence_spin_splitting_meV": 1, "valence_spin_splitting_coefficient_α_eV_Å": 0.06, "conduction_spin_splitting_meV": 72, "conduction_spin_splitting_coefficient_α_eV_Å": 0.32}, "ground_state": {"method": "r²SCAN", "program": "dft", "energy_above_hull_meV_per_atom": 11, "magnetic_order": "none"}, "notes_on_the_results": {"notes": ["Without the coupling, neither edge is a threefold level that lies clear of the other bands, so no split-off energy is given.", "Spins at the valence edge: the band's two branches lie within 1 meV of each other. Near Γ they part by 2αk, with a linear coefficient α of 0.06 eV Å along [1 0 0] and next to nothing across it. The spins keep mostly to one axis, along [0 1 0]. Their component along it makes up 91% of their squared length, with each direction of k weighted by its splitting squared.", "Spins at the conduction edge: the band's two branches lie 72 meV apart. The edge lies 0.107 Å⁻¹ from the zone-boundary point k = (1, 0, 0), where time reversal makes them meet, and 15 meV lower than the band there. Near that point they part by 2αk, with a linear coefficient α of 0.32 eV Å along [1 0 0], 0.23 along [0 1 0], and next to nothing at right angles to both. The spins turn the opposite way to k as k goes round the point, in Dresselhaus's pattern. Their component along any one axis makes up at most 76% of their squared length, with each direction of k weighted by its splitting squared. But the spin–orbit field that splits the branches keeps less to one axis than the spins do, since they follow it more fully along some axes than along others. The field's share, which is the largest α² over the sum of α² along α's three principal axes, is 66%, and counts as the overall share.", "The remaining notes are on the crystal's structure and ground state.", "Without spin–orbit coupling, a wide gap in r²SCAN of an oxide of Bi is typically within about 10% of the measured edge of absorption."]}, "run_times": {"this_property": ["r²SCAN+SOC single point with band energies (16 atoms, 36 k-points, with a search for the band edges): 2.0 min on 16 vCPUs (AMD EPYC)."]}}